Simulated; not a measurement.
{"formula": "CsCuPaSe3", "space_group": "Cmcm", "property": "relaxed structure and formation energy", "method": {"name": "r²SCAN+rVV10", "program": "dft", "known_error": "On compounds of Pa to Cm in our tests, with or without rVV10, it missed over 50 measured formation enthalpies by 0.07 to 0.08 eV per atom and 147 volumes by 2.2% on average. Its competing phases and elements may have used any of our builds. Put on one zero, their energies agreed within 0.13 meV per atom in nine of ten, but about one magnetic run in fifty ended in another state."}, "notes": ["A learned potential took the relaxation's first steps, and DFT finished it. No distortion of lower symmetry was looked for, except any that an order of spins or orbitals brings, so the crystal may be unstable against one.", "The values with spin–orbit coupling rest on a further run, with no atom moved and the spins started along c. All the others leave it out. With Pa to Cm we haven't tested the coupling's effect on the formation energy against measurement, and it can differ much between functionals and between programs.", "The hull is built from a list of measured and predicted phases of these elements, in the same method. Most of those were relaxed by a learned potential and then loosely by DFT, which in a few left the potential's cell as it was.", "In our tests the cohesive energies of 22 transition metals missed by 0.4 eV per atom on average, and a compound carries its elements' errors in proportion.", "In our tests the cohesive energies of Th to Cm missed by up to 1 eV per atom.", "A label such as Se1 counts that element's sites, in the structure's order.", "The formation energy is relative to bcc Cs, fcc Cu, tetragonal Pa and trigonal Se.", "Our list of phases has no other structure of this formula, so none was compared.", "Few compounds of Pa have been made, so a missing competing phase is likelier than usual.", "A partly filled 5f shell has several states in r²SCAN, and a calculation can end in one that is up to 0.1 eV per atom above the lowest, with another gap and another ranking of the magnetic orders.", "The moments on protactinium are the spins alone, without the orbital moment, which opposes the spin and is usually as large or larger. The real moments on protactinium, and their order, may be quite different, or they may vanish.", "Protactinium has no stable isotope, so this crystal is radioactive.", "Its gap is called direct or indirect in the zone of the magnetic cell, which is twice as large as the crystal's primitive cell and folds its bands. r²SCAN puts the filled 5f levels of protactinium too high and the empty ones too low, so the real gap may be much wider than r²SCAN's.", "With spin–orbit coupling a gap in r²SCAN+rVV10 is usually too narrow, so it needn't be nearer the real one than the gap without.", "r²SCAN+rVV10 can choose the wrong magnetic order, or give one to a crystal that really has none."], "caution": "Some of these results are doubtful; see the notes after them.", "values": {"formation_energy_eV_per_atom": -1.389, "energy_above_hull_meV_per_atom": 0, "cohesive_energy_eV_per_atom": 4.7, "band_gap_eV": 0.77, "gap_is_direct": true, "least_direct_gap_eV": 0.77, "density_g_per_cm3": 6.26, "volume_Å3_per_atom": 29.37, "magnetic_order": "antiferromagnetic", "kind_of_order_is_decided_in_this_method": true, "net_moment_μB_per_formula_unit": 0.0, "formation_energy_with_spin_orbit_eV_per_atom": -1.385, "band_gap_with_spin_orbit_eV": 0.62, "dimensions_of_bonding": 3, "is_polar": false, "nearest_neighbours_Å": {"Cu–Se": 2.44, "Pa–Se": 2.84, "Cs–Se": 3.58}, "neighbours": {"Cs": "8 Se (2 at 3.58, 4 at 3.64 and 2 at 3.87 Å)", "Cu": "4 Se (2 at 2.44 and 2 at 2.52 Å) [CuSe₄ tetrahedron]", "Pa": "6 Se (2 at 2.84 and 4 at 2.87 Å) [PaSe₆ octahedron]", "Se1": "2 Cu at 2.52 Å (112° apart), 2 Pa at 2.84 Å and 2 Cs at 3.58 Å", "Se2": "1 Cu at 2.44 Å, 2 Pa at 2.87 Å and 3 Cs (2 at 3.64 and 1 at 3.87 Å)"}, "shortest_distances_of_other_pairs_Å": {"Cu–Pa": 3.45}, "lowest_mixture_of_other_formulas": [{"formula": "CsPaSe3", "space_group": "Pm-3m", "share_of_atoms": 0.833, "formation_energy_eV_per_atom": -1.641, "structure_is_from": "OQMD"}, {"formula": "Cu", "share_of_atoms": 0.167}], "energy_above_that_mixture_meV_per_atom": -22}, "structure": {"cell": {"a": 4.165, "b": 15.676, "c": 10.797}, "sites": [["Cs", "4c", 0, 0.2584, 0.25], ["Cu", "4c", 0, 0.534, 0.25], ["Pa", "4a", 0, 0, 0], ["Se", "4c", 0, 0.9439, 0.25], ["Se", "8f", 0, 0.3808, 0.5608]], "relaxed_in": "r²SCAN+rVV10", "before_relaxation": {"source": "a calculated one from the Open Quantum Materials Database", "space_group": "Cmcm", "cell": {"a": 4.131, "b": 16.099, "c": 10.795}, "sites": [["Cs", "4c", 0, 0.2574, 0.25], ["Cu", "4c", 0, 0.5332, 0.25], ["Pa", "4a", 0, 0, 0], ["Se", "4c", 0, 0.9428, 0.25], ["Se", "8f", 0, 0.3831, 0.5607]]}}, "notes_on_the_results": {"notes": ["Through its 4 Se, Cu shares edges with 4 Pa, and corners with 2 Cu (Cu–Se–Cu 112°). Through its 6 Se, Pa shares edges with 4 Cu and 2 Pa, and corners with 2 Pa (Pa–Se–Pa 144°). That count leaves out Cs.", "The relaxed crystal is itself among the listed phases, one built by analogy with a form of CsCuUSe₃.", "Its band edges weren't searched for again with spin–orbit coupling, so its gap with that may be too wide."]}, "run_times": {"relaxation_and_ground_state": ["The learned potential PET-MAD, first guess at the structure, which DFT may not use (12 atoms): 14 s on 4 vCPUs (AMD EPYC).", "r²SCAN+rVV10 single point, 2 runs (12 atoms): 19 s (144 k-points, light settings) and 37 s (48 k-points, spin-polarised) on 4 vCPUs (Intel Xeon).", "r²SCAN+rVV10 single point, 13 runs (spin-polarised): from 12 s (12 atoms, 144 k-points, light settings) to 4.5 min (24 atoms, 90 k-points, light settings) on 16 vCPUs, summing to 14 min.", "r²SCAN+rVV10 relaxation, 2 runs (spin-polarised, 5 steps): 35 s (12 atoms, 120 k-points) and 1.9 min (24 atoms, 36 k-points) on 16 vCPUs (Intel Xeon).", "r²SCAN+rVV10 single point with band energies, 3 runs (24 atoms, spin-polarised): from 60 s (20 k-points, bands at 16 k-points) to 2.8 min (60 k-points, bands at 86 k-points) on 16 vCPUs, summing to 4.8 min.", "r²SCAN+rVV10+SOC single point with band energies (24 atoms, 20 k-points, bands at 16 k-points): 2.3 min on 16 vCPUs (AMD EPYC).", "Together these used 6.4 vCPU-hours."]}}